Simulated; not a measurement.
{"material": "AlN with In on 33.3% of the cation sites, as a (0001) film at +2% biaxial strain", "series": ["AlN with 16 X on cation sites, in a cell of 48 formula units, as a film at +2% strain: the element X changes", "AlN with n In on cation sites, in a cell of 48 formula units, as a film at +2% strain: the number n changes", "AlN with 16 In on cation sites, in a cell of 48 formula units, as a film: the strain changes"], "method": "Plane-wave PAW DFT in our DFT code, with static nuclei, in a neutral periodic cell of 48 formula units, Al32In16N48. Structures were searched with the learned potential PET-MAD, which also proposed the steps, and relaxed on r²SCAN+rVV10's forces at the k-point (¼, ¼, ¼). Values in r²SCAN, PBEsol and LDA are each relaxed again in that functional, on its own lattice, and HSE06's are single points on the r²SCAN+rVV10 structures. Energies, gaps and charges are taken on four k-points that include Γ, after a search for lower electronic states, which also tries spin in the main method, and in the others if the gap is narrow. A gap is between the last filled and the first empty level there, a defect's included. The smooth cutoff is centred at 570 eV, or 510 eV in HSE06. The film is a bulk cell with no surfaces, whose plane is held at this strain from the same composition's stress-free wurtzite phase (positive is tensile). Its height is free. The cations are in one fixed quasi-random arrangement. Coordinations are Hoppe's effective ones, with their weighted bond lengths. The layered structure is the wurtzite's own cell, relaxed with each column's mean buckling held at zero, so it needn't be a minimum. Two cells' levels are lined up by the mean electrostatic potential at their N atoms. There is no vibrational, surface or interface energy.", "known_errors": ["The checks against measurements give mean differences, for r²SCAN+rVV10 unless another method is named. Our marks were set beforehand. A value's is in brackets, and changes between compositions or stresses have to be within 50% of their size, with 80% going the right way.", "The lattice constant a, against AlScN and GaScN films: 0.8% off on 13 values (mark 1%); the changes are 31% off; 9 of 9 go the right way. This met our marks.", "The ratio c/a, against AlScN, AlBN, GaScN and ZnMgO films: 0.9% off on 20 values (mark 1.5%); the changes are 33% off; 12 of 12 go the right way. This met our marks.", "The HSE06 gap, against AlScN, AlBN, AlYN and ZnMgO films: 12% off on 13 values (mark 10%); the changes are 39% off; 7 of 8 go the right way. This missed our marks.", "The dopant's share past which rock salt is lower than wurtzite, against where it first appears in films: 33% off on 4 values (mark 25%). This missed our marks. It's 49% against 35 to 40% in AlScN, 37% against 58% in ZnMgO, and 19% against 30% in AlCrN.", "Other dopants weren't checked, nor the effects of vacancies or strain.", "VASP's r²SCAN+rVV10 differs by 1% on 7 energies (of 339 meV per formula unit on average).", "In undoped crystals, on 33 energies (of 350 meV per formula unit on average), the differences from the RPA are 3% for r²SCAN+rVV10, 5% for r²SCAN, 9% for PBEsol, 6% for LDA and 4% for HSE06.", "A doped cell's stress-free phases are searched twice, the second time harder. So a lower form may remain.", "Another quasi-random arrangement of the dopants changed 36 energies between phases by 5% on average, and 27 meV per formula unit at most."], "energy_over_the_wurtzite_phase_meV_per_formula_unit": {"layered hexagonal (held flat)": {"r²SCAN+rVV10": 394.0, "r²SCAN": 397.3, "PBEsol": 367.5, "LDA": 379.6, "HSE06": 393.3, "methods_agree_on_the_sign": "yes"}}, "lowest_of_these": {"r²SCAN+rVV10": "wurtzite", "r²SCAN": "wurtzite", "PBEsol": "wurtzite", "LDA": "wurtzite", "HSE06": "wurtzite"}, "changes": {"from": "AlN with In on 33.3% of the cation sites, as a (0001) film at 0% biaxial strain", "the layered hexagonal (held flat) phase's energy over the wurtzite phase's, in meV per formula unit": {"r²SCAN+rVV10": -128.9, "r²SCAN": -122.4, "PBEsol": -126.6, "LDA": -133.6, "HSE06": -124.2, "methods_agree_on_the_sign": "yes"}, "the wurtzite phase's gap, in eV": {"r²SCAN+rVV10": -0.17, "r²SCAN": -0.17, "PBEsol": -0.18, "LDA": -0.17, "HSE06": -0.19, "methods_agree_on_the_sign": "yes"}, "the wurtzite phase's last filled and first empty levels, in eV": {"HSE06": [0.09, -0.1]}}, "phases": {"wurtzite": {"search": "PET-MAD relaxed 17 starts, of which 17 kept this phase, and r²SCAN+rVV10 refined 1.", "r²SCAN+rVV10": {"a_A": 3.307, "c_A": 5.157, "c_over_a": 1.56, "mean_u": 0.3859, "least_and_most_buckling_of_a_column_A": [0.4, 0.71], "volume_per_cation_site_A3": 24.42, "by_element": {"Al": {"coordination": 4.0, "bond_A": 1.927, "bader_charge_e": 2.49}, "In": {"coordination": 4.0, "bond_A": 2.147, "bader_charge_e": 1.55}, "N": {"coordination": 3.7, "bond_A": 1.97, "bader_charge_e": -2.18}}, "mean_stress_in_the_plane_GPa": 7.3}, "r²SCAN": {"a_A": 3.312, "c_A": 5.168}, "PBEsol": {"a_A": 3.311, "c_A": 5.167}, "LDA": {"a_A": 3.284, "c_A": 5.126}, "gap_eV": {"r²SCAN+rVV10": 2.28, "r²SCAN": 2.29, "PBEsol": 1.8, "LDA": 1.98, "HSE06": 3.04}}, "layered hexagonal (held flat)": {"r²SCAN+rVV10": {"a_A": 3.307, "c_A": 4.731, "c_over_a": 1.431, "mean_u": 0.5, "least_and_most_buckling_of_a_column_A": [0.0, 0.0], "volume_per_cation_site_A3": 22.4, "by_element": {"Al": {"coordination": 3.5, "bond_A": 1.87, "bader_charge_e": 2.51}, "In": {"coordination": 3.9, "bond_A": 2.094, "bader_charge_e": 1.62}, "N": {"coordination": 3.3, "bond_A": 1.913, "bader_charge_e": -2.21}}, "mean_stress_in_the_plane_GPa": -14.6}, "r²SCAN": {"a_A": 3.312, "c_A": 4.763}, "PBEsol": {"a_A": 3.311, "c_A": 4.733}, "LDA": {"a_A": 3.284, "c_A": 4.684}, "gap_eV": {"r²SCAN+rVV10": 2.08, "r²SCAN": 2.08, "PBEsol": 1.6, "LDA": 1.8, "HSE06": 2.82}, "last_filled_and_first_empty_levels'_shifts_from_the_wurtzite_phase_eV": {"HSE06": [0.66, 0.44]}}}, "r²SCAN+rVV10_structure_of_the_wurtzite_phase": {"cell_A": [[9.92, 0.0, 0.0], [0.0, 11.454, 0.0], [0.0, 0.0, 10.315]], "fractional_positions": {"Al": "0.9976 0.0096 0.9985; 0.1628 0.2457 0.0004; 0.9967 0.1601 0.2486; 0.9932 0.0079 0.5015; 0.1545 0.2517 0.5014; 0.9944 0.1681 0.7497; 0.1588 0.4124 0.7517; 0.9945 0.6734 0.2616; 0.1573 0.9253 0.2537; 0.9909 0.4970 0.5102; 0.9928 0.6675 0.7436; 0.1568 0.9208 0.7509; 0.3315 0.1673 0.2577; 0.5064 0.4103 0.2532; 0.5099 0.2494 0.4913; 0.3373 0.4950 0.0028; 0.5041 0.7459 0.9962; 0.5074 0.9204 0.2575; 0.5139 0.7520 0.5064; 0.5071 0.9127 0.7450; 0.8327 0.2466 0.9938; 0.6710 0.1616 0.2586; 0.6742 0.9989 0.5009; 0.8337 0.2481 0.5044; 0.6744 0.1629 0.7410; 0.8322 0.4136 0.7468; 0.6623 0.4992 0.9957; 0.8378 0.9218 0.2594; 0.6748 0.5009 0.5062; 0.8310 0.7513 0.5057; 0.6736 0.6687 0.7473; 0.8380 0.9205 0.7424", "In": "0.1623 0.4107 0.2474; 0.9958 0.4935 0.9905; 0.1600 0.7538 0.0011; 0.1596 0.7554 0.4965; 0.3350 0.9957 0.0044; 0.5046 0.2527 0.0064; 0.3367 0.0012 0.4926; 0.3301 0.1652 0.7415; 0.5064 0.4145 0.7454; 0.3382 0.6717 0.2427; 0.3344 0.4944 0.4948; 0.3333 0.6710 0.7512; 0.6700 0.9994 0.9996; 0.8308 0.4106 0.2528; 0.8312 0.7553 0.9971; 0.6681 0.6684 0.2522", "N": "0.9961 0.0019 0.1882; 0.1630 0.2297 0.1869; 0.9940 0.1684 0.4379; 0.1438 0.4112 0.4534; 0.9989 0.0069 0.6871; 0.1458 0.2547 0.6862; 0.9985 0.1714 0.9383; 0.1810 0.4051 0.9408; 0.9961 0.5200 0.1956; 0.1497 0.7623 0.2125; 0.9800 0.6565 0.4463; 0.1455 0.9330 0.4340; 0.9966 0.4991 0.6980; 0.1471 0.7601 0.7042; 0.9961 0.6640 0.9222; 0.1490 0.9300 0.9342; 0.3356 0.0002 0.2186; 0.5037 0.2435 0.2160; 0.3300 0.1888 0.4430; 0.5236 0.4117 0.4392; 0.3329 0.9788 0.7011; 0.5181 0.2383 0.6751; 0.3221 0.1729 0.9478; 0.4998 0.4296 0.9493; 0.3492 0.4876 0.1896; 0.5066 0.7725 0.1772; 0.3528 0.6780 0.4523; 0.5221 0.9094 0.4409; 0.3157 0.4905 0.6994; 0.5193 0.7546 0.6889; 0.3440 0.6585 0.9626; 0.5030 0.8994 0.9275; 0.6705 0.0007 0.2098; 0.8324 0.2317 0.1827; 0.6737 0.1632 0.4438; 0.8317 0.4122 0.4617; 0.6705 0.9990 0.6887; 0.8342 0.2486 0.6898; 0.6787 0.1721 0.9248; 0.8133 0.4054 0.9341; 0.6536 0.4926 0.1798; 0.8469 0.7641 0.2053; 0.6708 0.6647 0.4597; 0.8364 0.9175 0.4473; 0.6846 0.5091 0.6888; 0.8337 0.7547 0.6920; 0.6559 0.6583 0.9346; 0.8509 0.9287 0.9252"}}, "run_times": ["one phase's search with PET-MAD, and its r²SCAN+rVV10 relaxations in our DFT code (96 atoms): 189 s on 4 vCPUs (AMD EPYC).", "one phase's search with PET-MAD, and its r²SCAN+rVV10 relaxations in our DFT code (96 atoms): 113 s on 8 vCPUs (AMD EPYC).", "one phase's r²SCAN+rVV10 relaxations in our DFT code as a clamped film, with starts and steps from PET-MAD (96 atoms): 149 s on 8 vCPUs (AMD EPYC).", "one route's r²SCAN+rVV10 relaxations and elastic bands in our DFT code, with starts and steps from PET-MAD (96 atoms): 1,000 s on 8 vCPUs (AMD EPYC).", "r²SCAN+rVV10 single points in our DFT code, with a search for lower electronic states and Bader charges (96 atoms): 653 s on 8 vCPUs (Intel Xeon).", "the phases, bands and saddle relaxed again in r²SCAN, in our DFT code, with steps from PET-MAD (96 atoms): 515 s on 8 vCPUs (Intel Xeon).", "r²SCAN single points in our DFT code, with a search for lower electronic states (96 atoms): 176 s on 8 vCPUs (Intel Xeon).", "the phases, bands and saddle relaxed again in PBEsol, in our DFT code, with steps from PET-MAD (96 atoms): 401 s on 8 vCPUs (AMD EPYC).", "PBEsol single points in our DFT code, with a search for lower electronic states (96 atoms): 92 s on 8 vCPUs (Intel Xeon).", "the phases, bands and saddle relaxed again in LDA, in our DFT code, with steps from PET-MAD (96 atoms): 308 s on 8 vCPUs (Intel Xeon).", "LDA single points in our DFT code, with a search for lower electronic states (96 atoms): 69 s on 8 vCPUs (Intel Xeon).", "HSE06 single points in our DFT code, with a search for lower electronic states (96 atoms): 836 s on 16 vCPUs (AMD EPYC)."]}